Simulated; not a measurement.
{"film": "amorphous In–Ga–Zn oxide (In:Ga:Zn = 1:3:2)", "defect": "one added H", "method": "Plane-wave PAW DFT in VASP 6.6.1, with the potentials In_d, Ga_d_GW, Zn, O and H, at 450 eV, in a periodic amorphous cell of about 72 metal atoms, made self-consistent at the one k-point (¼, ¼, ¼). Each run begins with a rough one in PBEsol, which in a charged cell gives a BRMIX warning, as it starts from neutral atoms. Every run is a single point at a structure that r²SCAN relaxed in our DFT code, in a cell that a learned potential had quenched. A defect's structure is a minimum from a search about one site. It needn't be the lowest there, nor its charge the stable one. The cell has one defect for about 100 O, and a uniform background cancels any charge. Its O are matched to the perfect film's by the least movement, which also names any vacant site, and a distance from the defect is from the nearest of that site and its H. r²SCAN and LAK are meta-GGAs, and HSE06 is a screened hybrid. A quadrupole coupling, as NMR sees it, is C_Q = eQV_zz/h, where V_zz is the largest principal value in size of the electric field gradient at the nucleus, with the atoms at rest and no spin. η is that tensor's asymmetry, from 0 to 1, and near 1 the sign of C_Q means little. Q is 2.85783 for ²H, −25.58 for ¹⁷O, 772 for ¹¹⁵In, 107 for ⁷¹Ga and 122 for ⁶⁷Zn, in mb (Pyykkö, Mol. Phys. 116, 1328, 2018), the last good to 8%. The cores are frozen, so their polarisation is left out. The atoms described are any H, any hydroxyl's O, the nearest metal to any H on metal and, where electrons are trapped, the nearby metal or pair of metals whose spheres gain most s electrons in r²SCAN. Beside an H, those must also match the metals that hold the electrons in our DFT code. If that leaves no O or no metal, the most changed one is added, which is that within 4 Å whose 1s level the defect moves most, up or down. In, Ga and Zn count as bonded to O within 2.65, 2.35 and 2.5 Å, and to H within 2.45, 2.2 and 2.25, and H to O within 1.3.", "film's_making": "The film is modelled by 8 cubic, periodic and stoichiometric cells of 168 atoms, with no surface and no hydrogen of their own. A learned potential cooled each from a melt, at 10 K/ps from 1,900 to 700 K, at no pressure. r²SCAN relaxed the cells to zero pressure, though a cube keeps a shear stress of about 1 GPa, and aged them: it put a vacancy (neutral, and +2) or a proton at each O, or a hydride beside each metal atom, relaxed, undid that and relaxed again, and kept any form that was over 0.04 eV lower with no O–O or metal–metal bond. A wider search can still find lower ones. A sputtered or ALD film isn't made so, and its structure may differ.", "known_errors": "Against PySCF's r²SCAN with all electrons in 11 small molecules, the gradients at In, Ga and Zn were on average 10 to 12% too small with the usual potentials, and 2 to 4% with semicore ones, which free the next s and p shells. With either they were about 4% too small at O, and 3% too large at H. In four cells of amorphous InGaZnO₄, semicore potentials raised In's by 10%, Ga's by 9% and Zn's by 4%. No value here is corrected for that. In five defects' cells with the usual potentials, a cutoff of 600 eV or four k-points moved an element's in r²SCAN by under 1% on average. No larger cell was tried, and no second code has repeated a film.", "lab_check": "Against seven measured couplings of Zn, Ga and O in crystalline oxides and hydroxides, r²SCAN's median miss was 20%, which misses our bar of 15%, LAK's 20% and HSE06's 18%. r²SCAN's were 20 to 26% too small at three Ga, 43% at the one Zn, and up to 17% too large at three O. With semicore potentials, which we tried afterwards, its median miss was 18%. We found none at In or H, or in a film.", "series": "Quadrupole couplings: added H atoms in amorphous In–Ga–Zn oxide (In:Ga:Zn = 1:3:2)", "cell": {"name": "cell 6, site 122", "atoms_with_no_defect": "In12 Ga36 Zn24 O96", "side_Å": 12.77, "film's_density_g/cm³": 5.48}, "charge": "−1", "hydrogen_is": "a hydroxyl", "atoms_within_4_Å_of_the_defect_or_described_below,_by_their_numbers_in_this_cell,_xyz_in_Å": "H 168: 0.00 0.00 0.00; O 131: -0.72 0.24 0.61; Zn 54: -1.03 2.20 0.15; Ga 44: -1.67 -1.68 0.61; O 86: 2.06 0.60 1.44; In 3: 0.65 -0.50 2.52; O 136: -1.04 -2.21 -1.14; O 112: 0.47 2.38 -1.31; O 88: -0.23 -2.19 1.68; Zn 70: 2.68 -0.70 0.09; Zn 71: 1.83 2.14 0.08; Ga 34: 0.27 1.12 -2.70; In 5: 1.18 -2.42 -1.22; O 115: 1.44 -0.27 -2.68; O 122: -1.31 0.18 -2.83; Zn 50: -2.88 0.40 -1.68; O 83: -3.28 -0.95 -0.34; O 81: -2.68 2.06 -0.77; O 87: 0.12 3.24 1.28; O 117: 3.28 1.12 -0.96; O 114: -2.74 -0.97 2.18; Ga 21: -1.27 -1.79 -3.11; O 113: 0.33 1.16 3.78", "about_this_form": ["A wider search in r²SCAN has since found a lower form at this site and charge.", "Its H is bonded as at charge +1, and metals nearby trap the two further electrons. Except in Ga-rich films with no In, such forms nearly always lie over their site's form at +1 in HSE06, even with the Fermi level at the conduction edge."], "nuclei": [{"nucleus": "²H of atom 168", "is": "a hydroxyl's H", "neighbours_(and_how_many_O_each_metal_has)": "nearest O at 0.971 and 2.59 Å; its O has Zn at 2.04 Å (4 O), Ga at 2.13 Å (6 O), In at 2.47 Å (5 O)", "C_Q_MHz": {"r²SCAN": 0.29, "LAK": 0.29, "HSE06": 0.292}, "η": {"r²SCAN": 0.04, "LAK": 0.04, "HSE06": 0.04}}, {"nucleus": "¹⁷O of atom 131", "is": "a hydroxyl's O", "neighbours_(and_how_many_O_each_metal_has)": "Zn at 2.04 Å (4 O), Ga at 2.13 Å (6 O), In at 2.47 Å (5 O); H at 0.971 Å", "from_the_defect_Å": 0.97, "in_the_perfect_film": "Ga at 1.86 Å (5 O), Zn at 1.97 Å (4 O), In at 2.08 Å (5 O)", "moved_from_there_Å": 0.34, "in_the_perfect_film_in_r²SCAN": {"C_Q_MHz": 6.6, "η": 0.28}, "C_Q_MHz": {"r²SCAN": -6.68, "LAK": -7.09, "HSE06": -6.62}, "η": {"r²SCAN": 0.48, "LAK": 0.42, "HSE06": 0.5}}, {"nucleus": "¹¹⁵In of atom 5", "is": "a metal with a share of the trapped electrons", "neighbours": "O at 2.17, 2.24, 2.31, 2.40 and 2.61 Å; nearest metal Zn at 2.62 Å", "from_the_defect_Å": 2.95, "in_the_perfect_film": "O at 2.07, 2.16, 2.17, 2.20, 2.21 and 2.34 Å; nearest metal Zn at 2.98 Å", "moved_from_there_Å": 0.29, "s_electrons_gained_in_r²SCAN": 0.17, "in_the_perfect_film_in_r²SCAN": {"C_Q_MHz": 177, "η": 0.84}, "C_Q_MHz": {"r²SCAN": -333, "LAK": -343, "HSE06": -355}, "η": {"r²SCAN": 0.71, "LAK": 0.67, "HSE06": 0.68}}, {"nucleus": "⁶⁷Zn of atom 70", "is": "a metal with a share of the trapped electrons", "neighbours": "O at 1.97, 1.98 and 2.19 Å; nearest metal In at 2.62 Å", "from_the_defect_Å": 2.77, "in_the_perfect_film": "O at 1.94, 1.95, 1.95 and 2.10 Å; nearest metal Zn at 2.92 Å", "moved_from_there_Å": 0.24, "s_electrons_gained_in_r²SCAN": 0.07, "in_the_perfect_film_in_r²SCAN": {"C_Q_MHz": 35.6, "η": 0.14}, "C_Q_MHz": {"r²SCAN": 25.2, "LAK": 26.1, "HSE06": 26.0}, "η": {"r²SCAN": 0.31, "LAK": 0.26, "HSE06": 0.28}}], "other_atoms_within_4_Å": {"columns": "the atom (and its neighbours), its distance from the defect in Å, C_Q in MHz in the perfect film in r²SCAN, the same here in r²SCAN, LAK and HSE06, and η here in r²SCAN", "rows": ["Zn 54 (4 O) 2.43 22.6 -28.8 -29.1 -29.9 0.34", "Ga 44 (6 O, was 5 O) 2.44 -16.4 15.3 15.7 15.9 0.93", "O 86 (In2Zn2) 2.59 0.99 1.68 1.48 1.80 0.77", "In 3 (5 O) 2.65 -237 -271 -269 -286 0.17", "O 136 (InGa2Zn) 2.70 -2.49 2.59 2.42 2.67 0.94", "O 112 (GaZn3) 2.76 2.61 -2.05 -1.98 -2.12 0.81", "O 88 (InGaZn, was In2Zn2) 2.77 4.06 4.06 3.81 4.25 0.14", "Zn 71 (5 O) 2.81 -22.6 -21.1 -21.5 -21.9 0.50", "Ga 34 (4 O) 2.93 19.0 -15.4 -15.3 -16.2 0.97", "O 115 (InGa2) 3.05 5.14 4.52 4.21 4.79 0.61", "O 122 (Ga2Zn2) 3.13 -2.78 -3.16 -3.02 -3.27 0.88", "Zn 50 (4 O) 3.36 22.0 16.6 16.8 16.7 0.66", "O 83 (Ga2Zn2) 3.43 1.88 1.82 1.77 1.88 0.94", "O 81 (GaZn2) 3.47 -3.47 -2.81 -2.72 -2.89 0.83", "O 87 (Ga2Zn2) 3.48 3.21 3.02 2.87 3.15 0.11", "O 117 (InGaZn2) 3.59 -2.58 -2.83 -2.62 -3.00 0.67", "O 114 (Ga3) 3.63 5.52 4.88 4.54 5.06 0.62", "Ga 21 (5 O) 3.81 9.2 -9.4 -9.6 -9.9 0.93", "O 113 (InGa2Zn) 3.97 -1.16 -2.05 -1.93 -2.20 0.39"]}, "run_times": ["r²SCAN ground state, with core levels and field gradients, in VASP, 2 runs (168 to 169 atoms): 726 to 1,169 s each on 16 vCPUs (AMD EPYC).", "LAK ground state, with core levels and field gradients, in VASP (169 atoms): 652 s on 16 vCPUs (Intel Xeon).", "HSE06 ground state, with core levels and field gradients, in VASP (169 atoms): 3,333 s on 16 vCPUs (AMD EPYC)."]}